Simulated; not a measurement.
{"formula": "LiBO2", "space_group": "I-42d", "property": "point defect", "of": {"defect": "Li vacancy"}, "method": {"name": "HSE06 supercell at one k-point, with the atoms held where r²SCAN left them after a search in PBEsol, and corrected for its size", "program": "VASP 6.6.1, with our DFT code for the band gap and the permittivities, and pydefect 0.10.1 for the correction", "known_error": "This sort of defect wasn't checked systematically, but donors' levels deeper than 0.1 eV were 0.3 eV from measured ones on average, and anion vacancies' 0.5 eV; it binds localised holes less deeply than our study in r²SCAN, by up to 2 eV in the widest gaps."}, "notes": ["Charges from +3 to −1 were calculated, in a supercell of 128 atoms whose images lie 10.6 Å apart. There, at one mean-value k-point, away from Γ, VASP relaxed 13 defect structures with PBEsol, and then, with r²SCAN, the best at each charge that the defect held. A relaxation stops, often at its first step in the second functional, once it is predicted to gain under 4 meV more in the first or 8 meV in the second, and that gain is counted. One that runs out of steps may have up to 50 meV left. The size correction (after Kumagai and Oba) uses a static permittivity of 6.5 to 9.9 by axis.", "The remaining notes are on the crystal's structure and ground state.", "The measured crystal that matches it was made under high pressure, and may be only metastable at normal pressure.", "The gap in r²SCAN is typically 20 to 30% too narrow, by our tests."], "caution": "Some of these results are doubtful; see the notes after them.", "values": {"host_band_gap_eV": 9.21, "stable_charges": null, "transition_levels": [{"charges": "+2/0", "above_valence_band_eV": null, "below_conduction_band_eV": null}, {"charges": "0/-1", "above_valence_band_eV": 0.98, "below_conduction_band_eV": 8.23}]}, "structure": {"cell": {"a": 4.177, "c": 6.535}, "sites": [["Li", "4a", 0, 0, 0], ["B", "4b", 0, 0, 0.5], ["O", "8d", 0.3412, 0.25, 0.125]], "relaxed_in": "r²SCAN", "starting_structure": "a measured one from the Crystallography Open Database"}, "ground_state": {"method": "r²SCAN", "program": "our DFT code", "energy_above_hull_meV_per_atom": 0, "magnetic_order": "none"}, "notes_on_the_results": {"notes": ["VASP then ran HSE06 on four of the defect's structures and on the perfect cell, with the atoms held. Those are the states that were stable in r²SCAN or might become so, and the hybrid hasn't tested any other charge. The valence-band top is the perfect cell's highest level, moved by r²SCAN's step from its k-point to the true top, and the gap of 9.2 eV is HSE06's by our DFT code.", "The study in r²SCAN has these doubts. The closed shell at a charge of +1 came out unstable beside a stable open one, from whose structure it wasn't started. So a lower form or spin of it may have been missed, and its energy and levels aren't settled. By this method a hole also traps itself in the perfect crystal, by 0.89 eV, so no more than the rest of its depth binds it to the defect. The hybrid ran only on its structures, so a level beside a charge of +1 isn't settled here either.", "As the Fermi level rises through the gap, the defect's charge seems to go from +2 to 0, then −1. (+2/0) isn't settled, and came out 0.65 eV above the valence-band top and 8.56 eV below the conduction-band bottom. It takes more than one electron at once (negative U), and there the charge +1 lies 0.15 eV higher. (0/−1) lies 0.98 eV above the valence-band top and 8.23 eV below the conduction-band bottom.", "Counting from the valence-band top, the study from r²SCAN's energies, in the same gap, has (+2/0) unsettled at 0.25 eV; (0/−1) at 1.97 eV. That study's energy at a charge of 0 isn't plain r²SCAN's, whose self-interaction tends to spread a carrier. The trapped hole's energy is taken from its orbital, as calculated in the same structure without that carrier. Not all of that study's levels are settled.", "At a charge of −1, its 4 nearest O (at first 1.95 Å away) move about 0.05 Å outwards. At a charge of 0, with one unpaired electron and 70% of the atoms' spin on one O, its 4 nearest O (at first 1.95 Å away) move about 0.05 Å outwards. At a charge of +2, with one unpaired electron and 88% of the atoms' spin on two O, its 4 nearest O (at first 1.95 Å away) move by up to 0.5 Å inwards, and two O have formed a bond of 1.35 Å.", "At a charge of +2, HSE06 leaves a force of 1.6 eV/Å, net of any in the perfect cell, on an atom, so that state might gain up to some tenths of an eV by relaxing. With self-interaction taken out, the study in r²SCAN traps a hole 1.97 eV from the valence-band top, at a charge of 0. Methods can differ by half an eV or more on such a carrier, even on one structure.", "HSE06 often makes so wide a gap too narrow, by a few tenths of an eV or, in the widest, by over 2 eV, so levels may lie further from one edge or both than is given, and one just inside the true gap may be missed."]}, "run_times": {"this_property": ["Our DFT code, r²SCAN single point (8 atoms, 144 k-points): 5 s on 4 vCPUs (AMD EPYC).", "Our DFT code, HSE06 single point with band energies (8 atoms, 5×5×5 k-mesh, bands at 3 k-points): 12 s on 16 vCPUs (AMD EPYC).", "Our DFT code, r²SCAN single point with band energies (8 atoms, 7×7×7 k-mesh, bands at 4 k-points): 5 s on 4 vCPUs (AMD EPYC).", "Our DFT code, r²SCAN DFPT Γ-point phonons, permittivity and Born charges with their ground state (8 atoms, 144 k-points, further k-points of its own for the field's response): 16 s on 4 vCPUs (AMD EPYC).", "pydefect, finite-size charge corrections, 22 runs: 2 to 3 s each on 4 vCPUs (AMD EPYC), summing to 59 s.", "Its runs, timed or not, include those on the perfect crystal, and the semilocal search for the defect's structures."]}}